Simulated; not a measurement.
{"formula": "NaBa2LaF8", "space_group": "I-4m2", "property": "orbital make-up of the electronic states", "method": {"name": "r²SCAN, with Löwdin's projections of the states", "program": "our DFT code", "known_error": "In our tests on 61 crystals, our DFT code and VASP agreed within 0.05 eV on a centre and 1 point on a share nine times in ten, but another choice of orbitals often changes a share by 10 to 60% of itself, and typically moves a centre by 0.1 eV, or by 0.3 for an early metal's d and 0.7 for a metal's p."}, "notes": ["Our DFT code projects the states on free atoms' orbitals, made orthogonal by Löwdin's method, and our own script averages over energy, so counts and shares are approximate.", "A shell's centre is the mean energy of the middle 80% of its filled states, over all its element's atoms, and its marks are the means around their 10% and 90% points. Its count includes its share of the bonds, so a formally empty shell has one too.", "What a shell has below the lowest energy that is counted, as in the 2s bands of N, O and F, is left out, so its count can be short.", "Energies are from the valence-band top, and states are counted down to −12 eV, or −17 for Ba 5p. A shell may have gaps between its marks, so its centre is a mean and needn't be a level. Weight in a distant band can pull a mark far out, and the centre too.", "The shares of the highest filled and the lowest empty state are means over any states that are degenerate with them. Those within 0.3 eV can differ, since a flatter band nearby can outweigh that state.", "The rest of the states lies in shells that aren't named, such as most elements' outer s, or in no orbital, as between the atoms. Most metals' empty p shells aren't projected on, so their neighbours' counts and shares take in part of that weight.", "The empty d shell of Ba is projected on for the shares, and not for the counts.", "The d shells of Ba and La are wide enough to take in part of the neighbours' states, so their weight in the filled states can be too high.", "The f shell of La is empty in the free atom, so its count is mixed in from other states, and its weight in the filled states depends much on the projection.", "r²SCAN puts the empty f levels of La too low, so their share of the lowest empty states can be too high.", "These states are calculated without spin–orbit coupling, which would split Ba 5p.", "The remaining notes are on the crystal's structure and ground state.", "The gap of a halide in r²SCAN is typically 25 to 35% too narrow, by our tests."], "structure": {"cell": {"a": 5.976, "c": 11.861}, "sites": [["Na", "2a", 0, 0, 0], ["Ba", "2b", 0, 0, 0.5], ["Ba", "2c", 0, 0.5, 0.25], ["La", "2d", 0, 0.5, 0.75], ["F", "16j", 0.2315, 0.2609, 0.8698]], "relaxed_in": "r²SCAN", "starting_structure": "a calculated one from the Alexandria database"}, "values": {"filled_shells": {"Ba 5p": {"electrons_per_atom": 5.9, "centre_eV": -8.04, "lower_mark_eV": -8.2, "upper_mark_eV": -6.3}, "La 5d": {"electrons_per_atom": 0.9, "centre_eV": -1.53, "lower_mark_eV": -1.9, "upper_mark_eV": -0.9}, "La 4f": {"electrons_per_atom": 0.2, "centre_eV": -0.7, "lower_mark_eV": -1.4, "upper_mark_eV": -0.2}, "F 2p": {"electrons_per_atom": 5.7, "centre_eV": -0.8, "lower_mark_eV": -1.6, "upper_mark_eV": -0.2}}, "shares_within_0.3_eV_of_the_valence_band_top_percent": {"F 2p": 96, "the rest": 4}, "shares_within_0.3_eV_of_the_conduction_band_bottom_percent": {"La 4f": 96, "Ba 5d": 2, "F 2p": 1, "the rest": 1}, "shares_of_the_highest_filled_state_percent": {"F 2p": 96, "the rest": 4}, "shares_of_the_lowest_empty_state_percent": {"La 4f": 87, "Ba 5d": 10, "F 2p": 2, "the rest": 1}}, "ground_state": {"method": "r²SCAN", "program": "our DFT code", "energy_above_hull_meV_per_atom": 44, "magnetic_order": "none"}, "notes_on_the_results": {"notes": ["The highest energy at which Ba 5p holds most of the states is −7.87 eV, and the next band begins 5.85 eV above that."]}, "run_times": {"this_property": ["Our DFT code, r²SCAN single point with density of states, 2 runs (12 atoms, 5×5×5 k-mesh, 11×11×11 k-mesh for the density of states): 30 to 37 s each on 16 vCPUs (Intel Xeon).", "Of these, the runs added for the analysis of the shells (methods run: r²SCAN) used 8.0 vCPU-minutes.", "Of these, the runs added for the analysis of the band edges (methods run: r²SCAN) used 9.9 vCPU-minutes.", "A calculation may also rest on runs that weren't added for it."]}}